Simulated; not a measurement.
{"formula": "KYSiSe4", "space_group": "P2_1", "property": "Bader charges", "method": {"name": "r²SCAN+rVV10, with Bader's analysis of the density", "program": "our DFT code", "known_error": "In our tests on over 100 crystals, our DFT code's and VASP's mean charges of an element differed by 0.01 e in the median, and by about 0.3 e at most, in perchlorates, where our DFT code's match a calculation with all the electrons."}, "notes": ["A Bader charge is not an oxidation state: in a salt it's usually smaller, and in an alloy it also counts how the atoms share the space.", "Our own script averages the atoms' charges, and gives any maximum of the density on a bond between two like atoms of a non-metal or metalloid to those atoms.", "The remaining notes are on the crystal's structure and ground state.", "The gap in r²SCAN+rVV10 is typically 20 to 30% too narrow, by our tests."], "values": {"mean_charges_e": {"K": 0.84, "Y": 1.98, "Si": 2.27, "Se": -1.27}, "mean_basin_volumes_Å3": {"K": 22.0, "Y": 15.5, "Si": 7.7, "Se": 36.7}}, "structure": {"cell": {"a": 6.638, "b": 6.911, "c": 8.797, "beta": 108}, "sites": [["K", "2a", 0.245, 0, 0.4382], ["Y", "2a", 0.2679, 0.9886, 0.948], ["Si", "2a", 0.282, 0.5256, 0.1781], ["Se", "2a", 0.0741, 0.5817, 0.9241], ["Se", "2a", 0.0845, 0.526, 0.3438], ["Se", "2a", 0.469, 0.263, 0.7733], ["Se", "2a", 0.4864, 0.2552, 0.2097]], "relaxed_in": "r²SCAN+rVV10", "starting_structure": "a calculated one from the Open Quantum Materials Database"}, "ground_state": {"method": "r²SCAN+rVV10", "program": "our DFT code", "energy_above_hull_meV_per_atom": 0, "magnetic_order": "none"}, "run_times": {"this_property": ["Our DFT code, r²SCAN+rVV10 single point with Bader charges (14 atoms, 96 k-points): 27 s on 16 vCPUs (Intel Xeon)."]}}